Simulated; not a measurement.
{"formula": "CaNi2Ge2", "space_group": "I4/mmm", "property": "vacancy", "of": {"defect": "Ca vacancy", "charge": 0}, "method": {"name": "r²SCAN supercell, relaxed in a fixed cell", "program": "dft", "known_error": "In 25 pure metals the vacancy's energy was 0.3 eV from the measured one on average and up to 1.1 eV off; no alloy or metallic compound was checked, and of magnetic compounds only two oxides, whose O vacancies were 0.3 and 0.9 eV too high."}, "notes": ["It is in a supercell of 60 atoms that repeats every 10.0 Å.", "In the compound the chemical potential of Ca is at most its element's, and wherever it is lower, the vacancy costs less by as much."], "values": {"formation_energy_with_its_atom_put_in_its_element_eV": 3.53, "the_same_with_no_atom_moved_eV": 3.59, "element_as": "fcc Ca (space group Fm-3m)", "change_of_net_moment_muB": 0.0}, "structure": {"cell": {"a": 4.044, "c": 9.999}, "sites": [["Ca", "2a", 0, 0, 0], ["Ni", "4d", 0, 0.5, 0.25], ["Ge", "4e", 0, 0, 0.3683]], "relaxed_in": "r²SCAN", "starting_structure": "a calculated one from the Materials Project"}, "ground_state": {"method": "r²SCAN", "program": "dft", "energy_above_hull_meV_per_atom": 0, "magnetic_order": "none"}, "notes_on_the_results": {"notes": ["Relaxing moves the nearest atoms: 10 Ge by 0.04 Å inwards on average; 8 Ni by 0.02 Å outwards.", "A learned potential (PET-OMat) gave DFT its first guess, and found no other low minimum by pushing the atoms around this vacancy."]}, "run_times": {"this_property": ["The learned potential PET-OMat, relaxations of a supercell with a vacancy (59 atoms, 1 defect position): 40 s on 16 vCPUs (AMD EPYC).", "r²SCAN relaxation in a fixed cell, 2 runs (16 k-points, 4 steps): 24 s (59 atoms) and 26 s (60 atoms) on 16 vCPUs (AMD EPYC).", "r²SCAN single point, 4 runs (59 atoms): from 14 s (16 k-points) to 99 s (144 k-points) on 16 vCPUs (AMD EPYC), summing to 3.3 min.", "r²SCAN single point, 2 runs (5 atoms): 3 s (192 k-points) and 5 s (1,728 k-points) on 4 vCPUs (AMD EPYC 9R45).", "Together these used 77 vCPU-minutes.", "Its runs, timed or not, include those on the perfect crystal, but not any shared ones behind its element's energy."]}}